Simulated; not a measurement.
{"material": "Hf on AlGaN₂(0001)", "family": "contacts to nitride semiconductors", "design": {"semiconductor": "AlGaN2", "face": "(0001)", "contact": "Hf"}, "name": "Hf on AlGaN₂(0001)", "semiconductor": "AlGaN2", "semiconductor_face": "(0001)", "contact": "Hf", "contact_structure": "hcp", "contact_space_group": "P6_3/mmc", "spin": "none, so any magnetic order is left out", "terminating_element": null, "segregated_element": null, "method": "Periodic cells of alternating semiconductor and contact, each with two interfaces and its own orientation of the contact, which takes the strain. The learned potential PET-MAD chose each cell's endings and arrangement. Our DFT code then relaxed all but the semiconductor's middle in r²SCAN (PAW, 480 eV). A barrier joins r²SCAN's Fermi level to the bulk's HSE06 band edges through the electrostatic potential in that middle, with spin–orbit coupling in the valence edge. It is the named face's, and the interface energy is the mean of that face's and the opposite one's. The interface energy is against the bulk semiconductor and the strained contact, whose strain energy is the learned potential's, at the chemical potentials given, which are in the middle of any range that is left free, and against the pure element for any added atoms. That with no reservoir has each cell at the potentials that favour it least, of those that the two crystals allow with the difference between the two mixed elements held as given. A relaxation has settled once its forces are under 0.12 eV/Å and the next step promises under 0.03 eV, or once they are under 0.35 eV/Å and two steps have gained under 0.03 eV.", "check_against_measurements": {"summary": "This method failed its comparison with measurements on such contacts. Against published electron barriers of 13 contacts on GaN and AlN, it was 1.16 eV off (root mean square), though studies of n-type and p-type layers differ by more than that among themselves. Within one study, the difference between two contacts was 1.00 eV off, which is worse than the 0.42 eV of predicting none. AlGaN₂, BN, most compounds and interface energies are unchecked. That comparison came before the search was made to favour stoichiometric faces, and a rerun of most of its cases was still worse than predicting none. The calculated gaps of GaN and AlN are 3.15 and 5.61 eV, against a measured 3.43 (Liu et al., MRS Proceedings) and 6.02 (Physical Review B 82, 075208, 2010). So these values are this method's, and aren't known to be a real contact's.", "properties": {}}, "notes": ["across this face the ordered alloy is a stack of pure planes, and each face is tried with only three of its four endings, so which parent compound's layer the contact meets, and a surplus of up to a plane, needn't be a preference", "on this polar face the barrier is rough, as the potential's slope in the semiconductor's middle is followed in a straight line to the face", "every interface is clean and at 0 K; the search lets the outer 3 to 4 Å of each crystal mix, which for a reactive metal can take up most or all of the contact, as that may be only 11 Å thick", "the search is short and can miss the lowest arrangement, and the barriers have no image lowering or band bending", "the k-mesh is shifted to leave out the zone's centre, so states at a band's very edge aren't sampled; a negative barrier means that the Fermi level lies in the band, and its size is rough", "VASP supplied the band edges' small steps from the k-mesh to the true extrema, and the spin–orbit shift", "the two mixed elements' chemical potentials differ as the energies of formation of AlN and GaN do, or as nearly as the contact allows", "in choosing the cells, any more or less N than a stoichiometric face has was priced at whichever end of the semiconductor's range of chemical potentials favours it least", "AlGaN₂ is an ordered crystal, which stands for the alloy with equal parts", "the search could add or remove outer atoms, so the element that meets the contact needn't be the one that usually ends this face"], "caution": "Some of these results are doubtful; see the notes after them.", "electron_barrier_eV": 1.23, "hole_barrier_eV": 2.96, "hse06_band_gap_eV": 4.18, "interface_energy_J_per_m2": -3.27, "interface_energy_with_no_reservoir_J_per_m2": -2.47, "values_are": "means over the cells", "cells_without_a_result": 0, "barrier_standard_error_eV": 0.27, "barrier_standard_error_is": "from the 0.27 eV by which such a contact's cells usually scatter", "chemical_potentials_against_the_elements_eV": {"Al": -2.6, "Ga": -0.65, "N": -0.65, "Hf": 0.0}, "cells": [{"contact_face": "(0001)", "contact_strains_percent": [-1.7, -1.7], "area_angstrom2": 25.7, "formula": "Al12Ga12Hf19N28", "electron_barrier_eV": 1.23, "hole_barrier_eV": 2.96, "interface_energy_J_per_m2": -3.27, "rough_electron_barrier_at_the_opposite_face_eV": 2.01, "k_mesh": [6, 6, 1], "largest_force_eV_per_angstrom": 0.062, "relaxation_settled": true, "thickest_mixed_layer_angstrom": 3.9, "contact_atoms": 19, "contact_atoms_over_3.6_angstrom_from_the_semiconductors": 9, "structure_from_the_learned_potential": {"lattice_angstrom": [[0.0, 5.448, 0.0], [-4.718, -2.724, 0.0], [0.3, -1.651, 38.411]], "species": ["Hf", "Hf", "Hf", "N", "Hf", "Hf", "Hf", "N", "N", "N", "Hf", "Ga", "Ga", "Ga", "N", "N", "N", "Al", "Al", "Al", "N", "N", "N", "Ga", "Ga", "Ga", "N", "N", "N", "Al", "Al", "Al", "N", "N", "N", "Ga", "Ga", "Ga", "N", "N", "N", "Al", "Al", "Al", "N", "N", "N", "Ga", "Ga", "Ga", "N", "N", "N", "Al", "Al", "Al", "N", "N", "N", "Hf", "Hf", "Hf", "Hf", "Hf", "Hf", "Hf", "Hf", "Hf", "Hf", "Hf", "Hf"], "cartesian_positions_angstrom": [[-1.768, 0.815, -17.183], [-0.365, 3.502, -17.155], [-3.453, 3.407, -17.161], [-0.26, 1.678, -15.879], [-3.294, -0.073, -14.886], [-0.072, 0.006, -14.248], [-1.615, 2.678, -14.24], [-3.21, 1.62, -13.413], [-1.785, -0.845, -13.412], [-4.635, -0.847, -13.241], [-3.166, 0.001, -12.071], [-1.511, 4.5, -9.893], [-3.15, 1.883, -9.89], [-0.062, 1.774, -9.876], [-1.567, 4.536, -7.9], [-3.146, 1.822, -7.898], [-0.006, 1.811, -7.888], [-3.145, -0.001, -7.32], [-0.001, -0.002, -7.308], [-1.573, 2.724, -7.308], [-3.146, 0.002, -5.436], [-0.002, -0.001, -5.426], [-1.574, 2.724, -5.426], [-4.718, -0.907, -4.755], [-1.575, 4.54, -4.753], [-3.147, 1.816, -4.753], [-4.718, -0.908, -2.798], [-1.573, 4.54, -2.798], [-3.145, 1.816, -2.798], [-3.145, 0.0, -2.226], [0.0, 0.0, -2.226], [-1.573, 2.724, -2.226], [-3.145, 0.0, -0.334], [0.0, 0.0, -0.334], [-1.573, 2.724, -0.334], [-4.718, -0.908, 0.334], [-1.573, 4.54, 0.334], [-3.145, 1.816, 0.334], [-4.718, -0.908, 2.3], [-1.573, 4.54, 2.3], [-3.145, 1.816, 2.3], [-3.145, 0.0, 2.872], [0.0, 0.0, 2.872], [-1.573, 2.724, 2.872], [-3.146, 0.001, 4.775], [-0.001, 0.001, 4.775], [-1.574, 2.725, 4.775], [-4.718, -0.906, 5.419], [-1.573, 4.541, 5.419], [-3.146, 1.818, 5.419], [-3.145, 1.816, 7.401], [-4.719, -0.909, 7.401], [-1.574, -0.907, 7.401], [-1.573, 2.725, 7.949], [-4.718, -2.724, 7.949], [-3.147, 0.001, 7.949], [-1.575, 2.724, 9.861], [-4.72, -2.724, 9.861], [-3.148, 0.0, 9.861], [-1.575, -0.906, 10.862], [-3.148, 1.818, 10.864], [-4.721, -0.906, 10.864], [-1.575, 0.913, 13.557], [-3.147, -1.81, 13.554], [-0.003, 3.638, 13.557], [-3.145, 1.83, 16.122], [-4.714, -0.901, 16.121], [-1.578, -0.902, 16.124], [-4.704, 0.914, 18.695], [-1.566, 0.927, 18.695], [-3.133, -1.801, 18.702]]}, "structure_relaxed_in_r2scan": {"lattice_angstrom": [[0.0, 5.448, 0.0], [-4.718, -2.724, 0.0], [0.267, -1.678, 38.374]], "species": ["Hf", "Hf", "Hf", "N", "Hf", "Hf", "Hf", "N", "N", "N", "Hf", "Ga", "Ga", "Ga", "N", "N", "N", "Al", "Al", "Al", "N", "N", "N", "Ga", "Ga", "Ga", "N", "N", "N", "Al", "Al", "Al", "N", "N", "N", "Ga", "Ga", "Ga", "N", "N", "N", "Al", "Al", "Al", "N", "N", "N", "Ga", "Ga", "Ga", "N", "N", "N", "Al", "Al", "Al", "N", "N", "N", "Hf", "Hf", "Hf", "Hf", "Hf", "Hf", "Hf", "Hf", "Hf", "Hf", "Hf", "Hf"], "cartesian_positions_angstrom": [[-1.781, 0.802, -17.197], [-0.352, 3.501, -17.163], [-3.448, 3.416, -17.169], [-0.301, 1.655, -15.871], [-3.346, -0.096, -14.825], [-0.095, -0.016, -14.222], [-1.641, 2.672, -14.208], [-3.222, 1.605, -13.398], [-1.806, -0.844, -13.404], [-4.644, -0.854, -13.232], [-3.171, -0.002, -12.01], [-1.519, 4.506, -9.869], [-3.129, 1.898, -9.871], [-0.059, 1.778, -9.854], [-1.565, 4.537, -7.883], [-3.146, 1.828, -7.882], [-0.009, 1.814, -7.871], [-3.146, 0.004, -7.336], [-0.001, 0.001, -7.313], [-1.574, 2.727, -7.312], [-3.143, 0.001, -5.43], [0.0, -0.001, -5.415], [-1.572, 2.725, -5.414], [-4.715, -0.907, -4.766], [-1.574, 4.541, -4.764], [-3.145, 1.814, -4.764], [-4.718, -0.908, -2.798], [-1.573, 4.54, -2.798], [-3.145, 1.816, -2.798], [-3.145, 0.0, -2.226], [0.0, 0.0, -2.226], [-1.573, 2.724, -2.226], [-3.145, 0.0, -0.334], [0.0, 0.0, -0.334], [-1.573, 2.724, -0.334], [-4.718, -0.908, 0.334], [-1.573, 4.54, 0.334], [-3.145, 1.816, 0.334], [-4.718, -0.908, 2.3], [-1.573, 4.54, 2.3], [-3.145, 1.816, 2.3], [-3.145, 0.0, 2.872], [0.0, 0.0, 2.872], [-1.573, 2.724, 2.872], [-3.146, 0.0, 4.768], [-0.0, 0.0, 4.768], [-1.573, 2.724, 4.768], [-4.718, -0.908, 5.428], [-1.573, 4.541, 5.427], [-3.146, 1.817, 5.427], [-3.146, 1.817, 7.393], [-4.718, -0.906, 7.394], [-1.573, -0.907, 7.393], [-1.574, 2.726, 7.964], [-4.718, -2.723, 7.964], [-3.145, 0.002, 7.964], [-1.575, 2.728, 9.849], [-4.718, -2.723, 9.851], [-3.145, 0.002, 9.85], [-1.572, -0.906, 10.866], [-3.145, 1.816, 10.866], [-4.72, -0.906, 10.86], [-1.571, 0.913, 13.562], [-3.148, -1.819, 13.56], [0.004, 3.627, 13.564], [-3.14, 1.835, 16.077], [-4.696, -0.913, 16.075], [-1.577, -0.91, 16.069], [-4.704, 0.908, 18.666], [-1.562, 0.916, 18.664], [-3.139, -1.816, 18.662]]}}], "notes_on_the_results": {"notes": ["in cell 1 the two interfaces together hold much more N than the semiconductor's formula gives, as the search could add and remove atoms; a real contact with less N to draw on could have another barrier", "in its cell the two crystals have mixed, so the interface isn't abrupt: the barrier there is that of the mixed layer found, and not of the contact's own crystal and face, and the interface energy includes the heat of that reaction, as far as this thin cell and short search let it go", "the search could add or remove atoms at the chemical potentials given, as if from a reservoir, and the interface energy includes what that gained; had the two crystals been their only source, with pure elements left over or the alloy's proportions shifted, the same cells would give −2.47 J/m², or less if those elements reacted in turn"]}, "run_times": ["structure search with the learned potential PET-MAD, 2 runs (71 to 176 atoms): 398 to 746 s each on 16 vCPUs (AMD EPYC).", "r²SCAN relaxation in our DFT code (71 atoms): 234 s on 16 vCPUs (Intel Xeon).", "r²SCAN single point in our DFT code (71 atoms): 497 s on 16 vCPUs (Intel Xeon)."]}